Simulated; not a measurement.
{"formula": "ErVO4", "space_group": "I4_1/amd", "property": "relaxed structure and ground state", "method": {"name": "PBE0", "program": "our DFT code", "in_general": "The crystal is relaxed with density functional theory in our DFT code, a plane-wave PAW code, using PBE0, a hybrid functional with a quarter of exact exchange, with spin. DFT starts from a learned potential's guess (PET-MAD or PET-OMat) where that lies near the starting structure, and from the starting structure too where the guess goes far. A few collinear magnetic orders are tried wherever a moment survives, and the relaxation keeps the starting symmetry unless such an order lowers it. All this is at 0 K, for perfectly ordered crystals, without zero-point energy, spin–orbit coupling, a Hubbard U or long-range dispersion forces. Here r²SCAN relaxes each crystal first and searches its magnetic orders. PBE0 then relaxes it again on a coarser k-mesh, and its energy is corrected to the usual mesh by the change that r²SCAN shows between the two. In HSE06, where we tested it, that leaves an error of about 2 meV per atom in an insulator, and up to 20 in a metal. Where both functionals give a crystal no moments and a gap of over 0.15 eV, and r²SCAN shows that the coarser mesh displaces its structure, that is corrected in the same way.", "caveats": ["Holding 4f in the core can leave false steps in formation energy against La and Lu, which keep it in the valence. We haven't measured them in PBE0. A frozen 4f shell overstates the lanthanides' contraction. In our r²SCAN tests against measured cells, insulators' volumes were typically 2% too large with Pr or Nd and 1 to 2% too small with Dy to Tm, against 0.5% too large with Y, La or Lu.", "Our PAW files hold the 4f electrons of Er in the core, as those of a trivalent ion, so its 4f moments and levels are left out unless a method treats that shell by name."]}, "notes": ["Er is calculated as trivalent, with its 4f electrons held in the core, so their moment and levels are left out. Its PAW file is pslibrary's, regenerated by Quantum ESPRESSO 7.5's atomic code with an added f projector that was set by agreement with VASP.", "Holding 4f in the core can leave false steps in formation energy against La and Lu, which keep it in the valence. We haven't measured them in PBE0. A frozen 4f shell overstates the lanthanides' contraction. In our r²SCAN tests against measured cells, insulators' volumes were typically 2% too large with Pr or Nd and 1 to 2% too small with Dy to Tm, against 0.5% too large with Y, La or Lu."], "structure": {"origin_choice": 2, "cell": {"a": 7.065, "c": 6.219}, "sites": [["Er", "4a", 0, 0.75, 0.125], ["V", "4b", 0, 0.25, 0.375], ["O", "16h", 0, 0.0658, 0.2007]], "relaxed_in": "PBE0", "starting_structure": "a measured one from the Crystallography Open Database", "before_relaxation": {"space_group": "I4_1/amd", "origin_choice": 2, "cell": {"a": 7.098, "c": 6.272}, "sites": [["Er", "4a", 0, 0.75, 0.125], ["V", "4b", 0, 0.25, 0.375], ["O", "16h", 0, 0.063, 0.2]]}}, "values": {"volume_Å3_per_atom": 12.93, "density_g_per_cm3": 6.04, "band_gap_eV": 5.35, "least_direct_gap_eV": 5.35, "magnetic_order_without_4f_moments": "none"}, "measured": ["Measured at an unlisted temperature: a = 7.098 Å and c = 6.272 Å (Baglio and Sovers, Journal of Solid State Chemistry 3, 458, 1971; COD 1527109). The relaxed volume is 1.8% smaller. In the measured cell, the relaxed fractional coordinates put every atom within 0.02 Å of its measured place."], "notes_on_the_results": {"notes": ["Relaxed ErVO₄: space group I4_1/amd, 12 atoms in the primitive cell, 12.93 Å³ per atom, 6.04 g/cm³", "Neighbours: Er has 8 O (4 at 2.28 and 4 at 2.41 Å) [distorted ErO₈ triangular dodecahedron]. V has 4 O at 1.69 Å [VO₄ tetrahedron, angles 100 to 114°]. O has 1 V at 1.69 Å and 2 Er at 2.28 and 2.41 Å. The shortest Er–V distance is 3.11 Å, Er–Er 3.86 Å and V–V 3.86 Å.", "Formation energy: −3.192 eV per atom, from hcp Er (space group P6_3/mmc), bcc V (space group Im-3m) and O₂ molecules.", "Magnetism: no moments. Er's 4f moment is left out, since its 4f electrons are held in the core.", "r²SCAN had relaxed the crystal to 12.94 Å³ per atom.", "Band gap (PBE0): 5.35 eV, direct, at Γ. On this structure r²SCAN's gap is 3.42 eV, and direct."]}, "run_times": {"this_calculation": ["The learned potential PET-OMat, first guess at the structure, which DFT may not use (12 atoms): 9 s on 4 vCPUs (AMD EPYC).", "Our DFT code, r²SCAN single point, 4 runs (12 atoms): from 5 s to 10 s (both of those: 256 k-points) on 4 vCPUs, summing to 30 s.", "Our DFT code, r²SCAN relaxation (12 atoms, 4×4×4 k-mesh, 6 steps): 9 s on 4 vCPUs (AMD EPYC).", "Our DFT code, PBE0 relaxation (12 atoms, 3×3×3 k-mesh, 4 steps): 90 s on 16 vCPUs (AMD EPYC).", "Our DFT code, r²SCAN single point with band energies, 3 runs (12 atoms, 4×4×4 k-mesh): from 3 s (bands at 10 k-points) to 7 s (bands at 9 k-points) on 4 vCPUs, summing to 16 s.", "Our DFT code, PBE0 single point with band energies (12 atoms, 32 k-points, bands at 1 k-point): 15 s on 16 vCPUs (AMD EPYC).", "Together these used 32 vCPU-minutes."]}}